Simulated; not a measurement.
{"material": "PdIn on diamond(001)", "family": "contacts to diamond", "design": {"semiconductor": "diamond", "face": "(001)", "contact": "PdIn", "termination": null}, "name": "PdIn on diamond(001)", "semiconductor": "diamond", "semiconductor_face": "(001)", "contact": "PdIn", "contact_structure": "CsCl type", "contact_space_group": "Pm-3m", "spin": "none, so any magnetic order is left out", "terminating_element": null, "segregated_element": null, "method": "Periodic cells of alternating semiconductor and contact, each with two interfaces and its own orientation of the contact, which takes the strain. The learned potential PET-MAD chose each cell's endings and arrangement. Our DFT code then relaxed all but the semiconductor's middle in r²SCAN (PAW, 480 eV). A barrier joins r²SCAN's Fermi level to the bulk's HSE06 band edges through the electrostatic potential in that middle, with spin–orbit coupling in the valence edge. It and the interface energy are means of the cell's two interfaces. The interface energy is against the bulk semiconductor and the strained contact, whose strain energy is the learned potential's, at the chemical potentials given, which are in the middle of any range that is left free, and against the pure element for any added atoms. That with no reservoir has each cell at the potentials that favour it least, of those that the two crystals allow. A relaxation has settled once its forces are under 0.12 eV/Å and the next step promises under 0.03 eV, or once they are under 0.35 eV/Å and two steps have gained under 0.03 eV.", "check_against_measurements": {"summary": "This method failed its comparison with measurements on such contacts. Against published hole barriers of 38 contacts on bare or terminated diamond, it was 0.62 eV off (root mean square), and 0.31 eV too high on average. The difference between two contacts or terminations was 0.66 eV off, which ties with the 0.67 eV of predicting none. Compounds and interface energies are unchecked. That comparison came before terminated faces were made to keep their order, and a rerun of most of those cases was no better. The calculated gap is 5.30 eV, against a measured 5.47 (as quoted by Baumann and Nemanich, Journal of Applied Physics 83, 2072, 1998). So these values are this method's, and aren't known to be a real contact's.", "properties": {}}, "notes": ["with one cell, the barrier is that of the arrangement found, and another search could give a different one", "every interface is clean and at 0 K; the search lets the outer 3 to 4 Å of each crystal mix, which for a reactive metal can take up most or all of the contact, as that may be only 11 Å thick", "the search is short and can miss the lowest arrangement, and the barriers have no image lowering or band bending", "the k-mesh is shifted to leave out the zone's centre, so states at a band's very edge aren't sampled; a negative barrier means that the Fermi level lies in the band, and its size is rough", "VASP supplied the band edges' small steps from the k-mesh to the true extrema, and the spin–orbit shift"], "electron_barrier_eV": 4.45, "hole_barrier_eV": 0.85, "hse06_band_gap_eV": 5.3, "interface_energy_J_per_m2": 4.59, "interface_energy_with_no_reservoir_J_per_m2": 5.04, "values_are": "means over the cells", "cells_without_a_result": 0, "barrier_standard_error_eV": 0.14, "barrier_standard_error_is": "from the 0.14 eV by which such a contact's cells usually scatter", "chemical_potentials_against_the_elements_eV": {"C": 0.0, "Pd": -0.57, "In": -0.57}, "cells": [{"contact_face": "(100)", "contact_strains_percent": [-2.5, -2.5], "area_angstrom2": 50.7, "formula": "C168In25Pd20", "electron_barrier_eV": 4.45, "hole_barrier_eV": 0.85, "interface_energy_J_per_m2": 4.59, "k_mesh": [4, 4, 1], "largest_force_eV_per_angstrom": 0.26, "relaxation_settled": true, "thickest_mixed_layer_angstrom": 0.0, "contact_atoms": 45, "contact_atoms_over_3.6_angstrom_from_the_semiconductors": 35, "structure_from_the_learned_potential": {"lattice_angstrom": [[5.035, 5.035, 0.0], [-5.035, 5.035, 0.0], [-1.751, 2.288, 35.552]], "species": ["Pd", "Pd", "Pd", "Pd", "Pd", "In", "In", "In", "In", "In", "C", "C", "C", "C", "C", "C", "C", "C", "C", "C", "C", "C", "C", "C", "C", "C", "C", "C", "C", "C", "C", "C", "C", "C", "C", "C", "C", "C", "C", "C", "C", "C", "C", "C", "C", "C", "C", "C", "C", "C", "C", "C", "C", "C", "C", "C", "C", "C", "C", "C", "C", "C", "C", "C", "C", "C", "C", "C", "C", "C", "C", "C", "C", "C", "C", "C", "C", "C", "C", "C", "C", "C", "C", "C", "C", "C", "C", "C", "C", "C", "C", "C", "C", "C", "C", "C", "C", "C", "C", "C", "C", "C", "C", "C", "C", "C", "C", "C", "C", "C", "C", "C", "C", "C", "C", "C", "C", "C", "C", "C", "C", "C", "C", "C", "C", "C", "C", "C", "C", "C", "C", "C", "C", "C", "C", "C", "C", "C", "C", "C", "C", "C", "C", "C", "C", "C", "C", "C", "C", "C", "C", "C", "C", "C", "C", "C", "C", "C", "C", "C", "C", "C", "C", "C", "C", "C", "C", "C", "C", "C", "C", "C", "C", "C", "C", "C", "C", "C", "In", "In", "In", "In", "In", "Pd", "Pd", "Pd", "Pd", "Pd", "In", "In", "In", "In", "In", "Pd", "Pd", "Pd", "Pd", "Pd", "In", "In", "In", "In", "In", "Pd", "Pd", "Pd", "Pd", "Pd", "In", "In", "In", "In", "In"], "cartesian_positions_angstrom": [[2.516, 6.269, -12.734], [-4.6, 5.264, -12.692], [-0.428, 7.28, -12.684], [1.445, 3.127, -12.466], [-1.436, 4.389, -12.438], [-0.673, 2.152, -10.969], [3.513, 4.122, -10.971], [1.529, 8.427, -10.966], [0.687, 5.351, -10.955], [-2.515, 6.282, -10.646], [-0.799, 8.82, -8.853], [-0.737, 1.278, -8.852], [0.809, 8.798, -8.85], [0.743, 6.272, -8.84], [0.861, 1.261, -8.815], [-0.854, 6.283, -8.813], [0.724, 3.786, -8.719], [-0.72, 3.769, -8.711], [3.885, 5.046, -8.065], [1.152, 7.54, -8.059], [-3.852, 5.029, -8.042], [-1.181, 7.555, -8.039], [1.184, 2.515, -8.021], [-1.155, 2.499, -8.023], [1.154, 5.047, -8.017], [-1.191, 5.036, -8.017], [2.523, 5.04, -7.237], [2.516, 7.536, -7.236], [2.523, 2.524, -7.216], [-2.523, 5.019, -7.215], [0.005, -0.001, -7.038], [-0.006, 7.553, -7.037], [0.005, 2.5, -7.001], [-0.007, 5.047, -7.0], [2.516, 6.289, -6.299], [2.518, 3.778, -6.298], [-2.519, 3.764, -6.3], [-2.52, 6.289, -6.293], [-0.002, 8.812, -6.186], [0.005, 1.248, -6.169], [-0.006, 6.3, -6.171], [-0.0, 3.772, -6.164], [1.271, 6.299, -5.345], [3.762, 6.285, -5.343], [3.76, 3.776, -5.351], [1.273, 3.78, -5.341], [-3.761, 3.775, -5.353], [-1.278, 3.766, -5.339], [-3.756, 6.29, -5.343], [-1.282, 6.296, -5.343], [3.763, 5.029, -4.454], [-1.273, 2.509, -4.449], [1.274, 2.518, -4.45], [1.274, 7.555, -4.454], [1.274, 5.037, -4.452], [-3.762, 5.034, -4.451], [-1.276, 5.032, -4.45], [-1.276, 7.552, -4.453], [0.0, 0.0, -3.561], [0.0, 2.518, -3.561], [-2.518, 2.518, -3.561], [-2.518, 5.036, -3.561], [2.518, 2.518, -3.561], [2.518, 5.036, -3.561], [0.0, 5.036, -3.561], [0.0, 7.553, -3.561], [0.0, 1.259, -2.67], [0.0, 3.777, -2.67], [-2.518, 3.777, -2.67], [-2.518, 6.294, -2.67], [2.518, 3.777, -2.67], [2.518, 6.294, -2.67], [0.0, 6.294, -2.67], [0.0, 8.812, -2.67], [-3.777, 3.777, -1.78], [1.259, 1.259, -1.78], [-1.259, 1.259, -1.78], [-1.259, 3.777, -1.78], [-1.259, 6.294, -1.78], [3.777, 3.777, -1.78], [1.259, 3.777, -1.78], [1.259, 6.294, -1.78], [-3.777, 5.036, -0.89], [1.259, 2.518, -0.89], [-1.259, 2.518, -0.89], [-1.259, 5.036, -0.89], [-1.259, 7.553, -0.89], [3.777, 5.036, -0.89], [1.259, 5.036, -0.89], [1.259, 7.553, -0.89], [-2.518, 2.518, 0.0], [-2.518, 5.036, 0.0], [0.0, 0.0, 0.0], [0.0, 2.518, 0.0], [0.0, 5.036, 0.0], [0.0, 7.553, 0.0], [2.518, 2.518, 0.0], [2.518, 5.036, 0.0], [-2.518, 3.777, 0.89], [-2.518, 6.294, 0.89], [0.0, 1.259, 0.89], [0.0, 3.777, 0.89], [0.0, 6.294, 0.89], [0.0, 8.812, 0.89], [2.518, 3.777, 0.89], [2.518, 6.294, 0.89], [-1.259, 1.259, 1.78], [-1.259, 3.777, 1.78], [-3.777, 3.777, 1.78], [1.259, 1.259, 1.78], [1.259, 3.777, 1.78], [1.259, 6.294, 1.78], [-1.259, 6.294, 1.78], [3.777, 3.777, 1.78], [-1.259, 2.518, 2.67], [-1.259, 5.036, 2.67], [-3.777, 5.036, 2.67], [1.259, 2.518, 2.67], [1.259, 5.036, 2.67], [1.259, 7.553, 2.67], [-1.259, 7.553, 2.67], [3.777, 5.036, 2.67], [0.0, 0.0, 3.561], [0.0, 2.518, 3.561], [-2.518, 2.518, 3.561], [-2.518, 5.036, 3.561], [2.518, 2.518, 3.561], [2.518, 5.036, 3.561], [0.0, 5.036, 3.561], [0.0, 7.553, 3.561], [-2.519, 3.758, 4.455], [0.001, 6.314, 4.448], [-0.003, 1.276, 4.448], [2.516, 6.308, 4.452], [0.003, 8.794, 4.451], [2.516, 3.761, 4.45], [-0.005, 3.76, 4.449], [-2.517, 6.312, 4.444], [-1.261, 8.798, 5.338], [1.26, 8.792, 5.344], [-1.259, 6.311, 5.33], [-1.257, 3.762, 5.345], [1.253, 3.764, 5.342], [1.258, 6.303, 5.344], [-1.261, 1.281, 5.342], [1.26, 1.278, 5.334], [-3.779, 5.038, 6.16], [-1.248, 5.045, 6.166], [3.768, 5.036, 6.169], [1.256, 5.033, 6.187], [-1.261, 7.55, 6.283], [1.266, 7.547, 6.296], [1.25, 2.519, 6.293], [-1.261, 2.521, 6.302], [5.023, 5.033, 6.999], [-2.503, 5.04, 6.995], [-0.004, 5.047, 7.037], [2.516, 5.032, 7.036], [0.013, 7.55, 7.216], [-2.534, 7.55, 7.212], [-2.508, 2.514, 7.232], [-0.013, 2.521, 7.235], [-0.007, 8.89, 8.008], [-0.014, 1.152, 8.023], [-2.52, 6.214, 8.016], [0.006, 6.214, 8.039], [-2.508, 3.886, 8.017], [2.506, 3.858, 8.035], [2.528, 6.189, 8.063], [-0.01, 3.888, 8.054], [-3.78, 5.753, 8.714], [-3.779, 4.313, 8.706], [-1.267, 5.887, 8.806], [3.783, 4.175, 8.804], [3.794, 5.77, 8.844], [-1.279, 4.29, 8.837], [1.244, 4.235, 8.849], [1.27, 5.838, 8.854], [-1.257, 7.549, 10.63], [0.896, 3.508, 10.96], [-2.174, 4.351, 10.952], [1.63, 6.558, 10.961], [-0.339, 0.675, 10.952], [-3.137, 6.476, 12.441], [0.625, 8.62, 12.444], [-0.244, 5.464, 12.684], [2.773, 4.6, 12.684], [-1.244, 2.52, 12.729], [-0.187, 0.488, 14.346], [-1.258, 7.547, 14.294], [-2.304, 4.55, 14.356], [1.727, 6.581, 14.343], [0.804, 3.486, 14.359], [2.797, 4.534, 16.011], [-3.257, 6.539, 16.137], [0.754, 8.557, 16.094], [-0.251, 5.556, 16.046], [-1.254, 2.509, 15.968], [-0.278, 0.509, 17.784], [-1.238, 7.569, 17.776], [-2.25, 4.497, 17.774], [1.796, 6.542, 17.774], [0.752, 3.536, 17.756], [2.763, 4.518, 19.533], [-3.271, 6.557, 19.409], [0.772, 8.558, 19.533], [-0.228, 5.526, 19.447], [-1.239, 2.536, 19.556], [-0.201, 0.535, 21.194], [-1.264, 7.504, 21.186], [-2.249, 4.59, 21.193], [1.737, 6.51, 21.198], [0.771, 3.518, 21.263]]}, "structure_relaxed_in_r2scan": {"lattice_angstrom": [[5.035, 5.035, 0.0], [-5.035, 5.035, 0.0], [-1.755, 2.309, 35.399]], "species": ["Pd", "Pd", "Pd", "Pd", "Pd", "In", "In", "In", "In", "In", "C", "C", "C", "C", "C", "C", "C", "C", "C", "C", "C", "C", "C", "C", "C", "C", "C", "C", "C", "C", "C", "C", "C", "C", "C", "C", "C", "C", "C", "C", "C", "C", "C", "C", "C", "C", "C", "C", "C", "C", "C", "C", "C", "C", "C", "C", "C", "C", "C", "C", "C", "C", "C", "C", "C", "C", "C", "C", "C", "C", "C", "C", "C", "C", "C", "C", "C", "C", "C", "C", "C", "C", "C", "C", "C", "C", "C", "C", "C", "C", "C", "C", "C", "C", "C", "C", "C", "C", "C", "C", "C", "C", "C", "C", "C", "C", "C", "C", "C", "C", "C", "C", "C", "C", "C", "C", "C", "C", "C", "C", "C", "C", "C", "C", "C", "C", "C", "C", "C", "C", "C", "C", "C", "C", "C", "C", "C", "C", "C", "C", "C", "C", "C", "C", "C", "C", "C", "C", "C", "C", "C", "C", "C", "C", "C", "C", "C", "C", "C", "C", "C", "C", "C", "C", "C", "C", "C", "C", "C", "C", "C", "C", "C", "C", "C", "C", "C", "C", "In", "In", "In", "In", "In", "Pd", "Pd", "Pd", "Pd", "Pd", "In", "In", "In", "In", "In", "Pd", "Pd", "Pd", "Pd", "Pd", "In", "In", "In", "In", "In", "Pd", "Pd", "Pd", "Pd", "Pd", "In", "In", "In", "In", "In"], "cartesian_positions_angstrom": [[2.517, 6.266, -12.821], [-4.617, 5.263, -12.737], [-0.416, 7.239, -12.717], [1.426, 3.162, -12.45], [-1.412, 4.327, -12.437], [-0.703, 2.065, -10.987], [3.525, 4.072, -10.985], [1.523, 8.468, -10.98], [0.723, 5.41, -10.966], [-2.506, 6.278, -10.599], [-0.816, 8.82, -8.851], [-0.75, 1.28, -8.872], [0.814, 8.8, -8.858], [0.753, 6.266, -8.863], [0.87, 1.26, -8.83], [-0.872, 6.288, -8.822], [0.719, 3.772, -8.696], [-0.707, 3.777, -8.687], [3.878, 5.05, -8.066], [1.16, 7.539, -8.067], [-3.85, 5.029, -8.043], [-1.184, 7.556, -8.034], [1.191, 2.505, -8.022], [-1.151, 2.502, -8.029], [1.154, 5.044, -8.021], [-1.19, 5.039, -8.019], [2.52, 5.046, -7.238], [2.52, 7.54, -7.241], [2.52, 2.525, -7.216], [-2.522, 5.023, -7.219], [0.005, 0.002, -7.049], [0.001, 7.552, -7.045], [0.007, 2.501, -7.002], [-0.006, 5.05, -7.0], [2.519, 6.294, -6.301], [2.517, 3.782, -6.299], [-2.518, 3.768, -6.299], [-2.52, 6.29, -6.292], [0.001, 8.814, -6.194], [0.004, 1.25, -6.172], [-0.006, 6.302, -6.172], [-0.001, 3.776, -6.166], [1.274, 6.299, -5.343], [3.762, 6.294, -5.342], [3.762, 3.783, -5.352], [1.274, 3.777, -5.339], [-3.761, 3.773, -5.352], [-1.277, 3.78, -5.339], [-3.759, 6.288, -5.338], [-1.279, 6.304, -5.34], [3.763, 5.037, -4.454], [-1.274, 2.522, -4.453], [1.274, 2.515, -4.45], [1.273, 7.555, -4.454], [1.274, 5.036, -4.454], [-3.761, 5.029, -4.452], [-1.275, 5.042, -4.451], [-1.275, 7.561, -4.453], [0.0, 0.0, -3.561], [0.0, 2.518, -3.561], [-2.518, 2.518, -3.561], [-2.518, 5.036, -3.561], [2.518, 2.518, -3.561], [2.518, 5.036, -3.561], [0.0, 5.036, -3.561], [0.0, 7.553, -3.561], [0.0, 1.259, -2.67], [0.0, 3.777, -2.67], [-2.518, 3.777, -2.67], [-2.518, 6.294, -2.67], [2.518, 3.777, -2.67], [2.518, 6.294, -2.67], [0.0, 6.294, -2.67], [0.0, 8.812, -2.67], [-3.777, 3.777, -1.78], [1.259, 1.259, -1.78], [-1.259, 1.259, -1.78], [-1.259, 3.777, -1.78], [-1.259, 6.294, -1.78], [3.777, 3.777, -1.78], [1.259, 3.777, -1.78], [1.259, 6.294, -1.78], [-3.777, 5.036, -0.89], [1.259, 2.518, -0.89], [-1.259, 2.518, -0.89], [-1.259, 5.036, -0.89], [-1.259, 7.553, -0.89], [3.777, 5.036, -0.89], [1.259, 5.036, -0.89], [1.259, 7.553, -0.89], [-2.518, 2.518, 0.0], [-2.518, 5.036, 0.0], [0.0, 0.0, 0.0], [0.0, 2.518, 0.0], [0.0, 5.036, 0.0], [0.0, 7.553, 0.0], [2.518, 2.518, 0.0], [2.518, 5.036, 0.0], [-2.518, 3.777, 0.89], [-2.518, 6.294, 0.89], [0.0, 1.259, 0.89], [0.0, 3.777, 0.89], [0.0, 6.294, 0.89], [0.0, 8.812, 0.89], [2.518, 3.777, 0.89], [2.518, 6.294, 0.89], [-1.259, 1.259, 1.78], [-1.259, 3.777, 1.78], [-3.777, 3.777, 1.78], [1.259, 1.259, 1.78], [1.259, 3.777, 1.78], [1.259, 6.294, 1.78], [-1.259, 6.294, 1.78], [3.777, 3.777, 1.78], [-1.259, 2.518, 2.67], [-1.259, 5.036, 2.67], [-3.777, 5.036, 2.67], [1.259, 2.518, 2.67], [1.259, 5.036, 2.67], [1.259, 7.553, 2.67], [-1.259, 7.553, 2.67], [3.777, 5.036, 2.67], [0.0, 0.0, 3.561], [0.0, 2.518, 3.561], [-2.518, 2.518, 3.561], [-2.518, 5.036, 3.561], [2.518, 2.518, 3.561], [2.518, 5.036, 3.561], [0.0, 5.036, 3.561], [0.0, 7.553, 3.561], [-2.515, 3.762, 4.45], [0.0, 6.311, 4.452], [0.0, 1.274, 4.451], [2.519, 6.309, 4.453], [-0.007, 8.795, 4.45], [2.514, 3.761, 4.453], [0.003, 3.762, 4.449], [-2.52, 6.31, 4.448], [-1.266, 8.794, 5.34], [1.26, 8.793, 5.333], [-1.259, 6.309, 5.336], [-1.252, 3.765, 5.337], [1.254, 3.763, 5.349], [1.262, 6.307, 5.345], [-1.261, 1.276, 5.343], [1.256, 1.276, 5.338], [-3.778, 5.034, 6.16], [-1.252, 5.039, 6.172], [3.764, 5.032, 6.169], [1.256, 5.036, 6.192], [-1.259, 7.55, 6.286], [1.262, 7.55, 6.296], [1.252, 2.519, 6.295], [-1.263, 2.524, 6.299], [5.017, 5.03, 6.992], [-2.505, 5.04, 6.996], [-0.002, 5.033, 7.046], [2.516, 5.031, 7.042], [0.006, 7.55, 7.216], [-2.527, 7.558, 7.212], [-2.509, 2.517, 7.24], [-0.012, 2.516, 7.234], [-0.012, 8.884, 8.013], [-0.012, 1.152, 8.018], [-2.509, 6.225, 8.012], [0.005, 6.218, 8.032], [-2.509, 3.883, 8.023], [2.508, 3.851, 8.033], [2.531, 6.189, 8.062], [-0.018, 3.872, 8.066], [-3.775, 5.746, 8.683], [-3.783, 4.323, 8.684], [-1.262, 5.905, 8.82], [3.775, 4.164, 8.82], [3.804, 5.787, 8.862], [-1.287, 4.284, 8.866], [1.246, 4.216, 8.854], [1.267, 5.847, 8.851], [-1.253, 7.557, 10.596], [0.942, 3.521, 10.984], [-2.089, 4.327, 10.982], [1.584, 6.555, 10.98], [-0.411, 0.721, 10.972], [-3.188, 6.456, 12.443], [0.683, 8.661, 12.432], [-0.258, 5.457, 12.737], [2.793, 4.616, 12.726], [-1.25, 2.518, 12.82], [-0.177, 0.49, 14.344], [-1.251, 7.555, 14.254], [-2.322, 4.548, 14.35], [1.716, 6.589, 14.339], [0.816, 3.492, 14.341], [2.792, 4.549, 15.963], [-3.233, 6.564, 16.029], [0.727, 8.552, 16.033], [-0.253, 5.534, 15.963], [-1.25, 2.513, 15.943], [-0.256, 0.514, 17.703], [-1.243, 7.554, 17.712], [-2.262, 4.529, 17.7], [1.782, 6.542, 17.697], [0.758, 3.543, 17.684], [2.788, 4.524, 19.432], [-3.286, 6.6, 19.373], [0.766, 8.557, 19.444], [-0.22, 5.503, 19.391], [-1.266, 2.539, 19.427], [-0.211, 0.56, 21.054], [-1.263, 7.496, 21.052], [-2.25, 4.606, 21.048], [1.739, 6.499, 21.063], [0.766, 3.527, 21.151]]}}], "notes_on_the_results": {"notes": ["the search could add or remove atoms at the chemical potentials given, as if from a reservoir, and the interface energy includes what that gained; had the two crystals been their only source, with pure elements left over, the same cells would give 5.04 J/m², or less if those elements reacted in turn"]}, "run_times": ["structure search with the learned potential PET-MAD, 2 runs (213 to 247 atoms): 1,303 to 2,033 s each on 16 vCPUs (AMD EPYC).", "r²SCAN relaxation in our DFT code (213 atoms): 1,126 s on 16 vCPUs (AMD EPYC).", "r²SCAN single point in our DFT code (213 atoms): 511 s on 16 vCPUs (AMD EPYC)."]}